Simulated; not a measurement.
{"step": "IrCp(CO)2* → Ir(cyclo[CCHCHCHCH])(CO)2* + H*", "covered_by": "O*, 8 in the cell, or 5.0 a nm²", "abbreviations": {"Cp": "cyclopentadienyl, C5H5"}, "face": "Ir(111)", "about": "Part of a network of reactions for the thermal atomic layer deposition of Ir on itself. The slab was cut from the crystal at rev-vdW-DF2's lattice (a = 3.859 Å), and is 11.1 Å thick, with its lowest 67% of atoms held. In rev-vdW-DF2's tests of this slab with Cl, CO and an adatom, a finer k-mesh than the energies' moved an energy of adsorption by up to 0.02 eV (1.0%), a wider cell (where the site was the same) by 0.05 eV (2.3%), and more held layers by 0.06 eV (2.9%), where the percentages are of those energies' mean size.", "method": "Plane-wave PAW DFT in our DFT code. rev-vdW-DF2 made the structures and vibrations, from starts that learned potentials proposed, and r²SCAN+rVV10, optB88-vdW and RPBE are single points on those structures. optB88-vdW is close kin to rev-vdW-DF2, so their agreement shows little. RPBE has no dispersion, so it binds large fragments too weakly, to the slab and to each other. A star marks what is adsorbed. Energies are electronic, with no zero-point energy unless they say so. PET-MAD ran with D3 dispersion. The slab is Ir150, with its lowest 100 atoms held, in a cell of 1.61 nm² by 27.5 Å, with a dipole correction. Its k-mesh is 2×2 shifted for structures and 3×3 shifted for energies, which are extrapolated from a Gaussian smearing of 0.2 eV. Each energy had a search for lower electronic states. rev-vdW-DF2's also tested for a magnet, and the other methods have spin only where it found one. In a bond or a structure the slab's atoms are marked (s) and the layer's (l), and z is from the slab's highest atom under the layer alone. Atoms count as bonded within 1.22 times the sum of their covalent radii plus 0.1 Å, and hollows of different stacking aren't told apart. Wavenumbers are with the slab held still, so by the reduced mass the stretch of a bond to one of its atoms is too low, by up to about half where that atom is much the lighter. The layer is held still too, so the stretch of a heavy atom's bond to one of its light atoms can be several times too low. The layer's copies are spectators, and whatever the equation names is added to them. Every structure has that same count, which stay whole on the slab but are arranged anew, and its energy is taken against the layer alone, as its own search arranged it, which needn't be the lowest way. What is added can squeeze the spectators into the rest of a small cell, which can cost more than on a wide face at this coverage. Only a metal atom that is added, bare or in a complex, may bond to spectators, and not if one of its ligands is their like. Any other bond to one counts as another species, and so as another step. Whether such a layer would form, or last at a process's temperature, isn't tested here. Each reactant and product is at its lowest found, in a cell of its own with the whole layer. But IrCp(CO)2* was sought by landing the free molecule, so a lower form may lie behind a barrier. A path may pass through such a form, and the values still count from the given one.", "the_layer_alone_in_rev-vdW-DF2": {"copies_by_their_bonds": {"O to 3 Ir": 8}}, "search": "The learned potential PET-MAD began 18 scans and 40 guesses with the bonds half made, tried tops in 64 further arrangements of the spectators, and refined the lowest. DFT tried 3 of its lowest paths, and a lower one may exist. Moves between sites, of the spectators too, are taken to be faster than the step.", "known_errors": ["Against 15 barriers of small molecules on Ru, Rh, Ir and NiAl, derived from measurements (three are those of functionals that match molecular beams, one of them RPBE), the mean absolute error was 0.41 eV (46% of the mean size) in rev-vdW-DF2, 0.50 (55%) in r²SCAN+rVV10, 0.35 (39%) in optB88-vdW and 0.16 (18%) in RPBE. On average rev-vdW-DF2 put the 7 from the gas 0.56 eV (77%) too low, the 5 splittings on the surface 0.29 eV (31%) too low and the 3 recombinations 0.28 eV (22%) too high. In rev-vdW-DF2, 29 differences between them of over 0.2 eV (0.87 on average) were 58% off, and 86% had the right sign. So rev-vdW-DF2 missed our pass mark (0.2 eV and 25%, with differences under 50% off and 85% right in sign). RPBE met it. Trends between faces are barely tested. No measured case had a halogen, a precursor or a large ligand, or was on Mo or a silicide.", "In all 26 whole reactions that were checked against tabulated enthalpies (of metal halides, carbonyls and RuO₄), all four methods put the way from the gaseous precursor to the film too far uphill, by a mean 1.6 to 1.9 eV a molecule (47% to 57% of the mean size). Their spread doesn't show this error, and how it's shared among the steps is unknown.", "That check is of clean faces. Among spectators only two values were checked, water's binding among O on Ru and CO's barrier to burning among O on Rh (with 0.44 of a layer, against the measured 0.5), and the mean absolute error was 0.18 eV (20% of the mean size) in rev-vdW-DF2, 0.33 (37%) in r²SCAN+rVV10, 0.18 (21%) in optB88-vdW and 0.27 (30%) in RPBE. These are too few for a pass.", "A lower arrangement may exist. A fragment that is no step's reactant has seldom had such a start.", "Of 161 random states and tops on covered faces, a search twice as long from another seed found one lower by over 0.1 eV for 29 (18%), by 1.12 eV at most, and only a higher one for 25. It found one for 1 of the 2 that had none.", "In 14 random cases with no spin in the narrower cells, VASP's r²SCAN+rVV10 gave the saddles' heights over their two ends within 0.008 eV of this program's on average (1.0% of their mean size), and 0.04 eV at worst."], "outcome": "The top is a saddle that was converged on DFT's forces, with a negative curvature along its mode. DFT relaxations from its two sides gave the structures before and after it. Those could stop at 0.05 eV/Å, so either may be a shelf and no true minimum.", "top_above_the_reactants_eV": {"covered": {"rev-vdW-DF2": 0.58, "r²SCAN+rVV10": 0.53, "optB88-vdW": 0.68, "RPBE": 0.54, "range": "0.15 eV, 26% of their mean size (0.15 eV without RPBE)"}, "clean": {"rev-vdW-DF2": 0.69, "r²SCAN+rVV10": 0.62, "optB88-vdW": 0.8, "RPBE": 0.69}}, "top_above_the_free_molecule_eV": {"covered": {"rev-vdW-DF2": -2.27, "r²SCAN+rVV10": -2.95, "optB88-vdW": -2.07, "RPBE": 0.12, "range": "3.07 eV, 166% of their mean size (0.88 eV without RPBE)", "signs": "differ, but only by RPBE's"}, "clean": {"rev-vdW-DF2": -2.86, "r²SCAN+rVV10": -3.46, "optB88-vdW": -2.65, "RPBE": -0.68}}, "rise_of_the_top_from_the_clean_face_eV": {"rev-vdW-DF2": 0.59, "r²SCAN+rVV10": 0.51, "optB88-vdW": 0.58, "RPBE": 0.8, "range": "0.29 eV, 47% of their mean size (0.08 eV without RPBE)", "signs": "agree"}, "entrance": "PET-MAD pressed the molecule through the layer onto the slab and lifted it off in several ways, and DFT relaxed only the highest point of the lowest one or two, with the height of its centre held and springs that keep its bonds from stretching far, which can raise it. A point whose layer then moved by over 0.8 Å is passed over, so the easiest way in may be lower. It lay 3.2 Å from the slab, and at -0.46 eV against the free molecule in rev-vdW-DF2. So no clear barrier over the gas was seen, but the potential may hide one further in.", "rates": {"about": "By transition-state theory, at kT/h over the highest in free energy of the top and the two sides, with no tunnelling, diffusion or count of equivalent paths. Where two fragments meet, a constant is per site, and is to be multiplied by both coverages. The adsorbate's atoms vibrate harmonically on a rigid slab, with imaginary modes and those under 50 cm⁻¹ raised to that, which understates the entropy of what is loosely bound. They leave out the layer's own vibrations and the entropy of its arrangements. The products apart have no energy here, so no rise to them is counted.", "°C": [200, 300, 400], "forward": {"rev-vdW-DF2_zero_point_change_to_the_top_eV": -0.13, "rev-vdW-DF2_prefactor_over_the_top_at_300_°C_per_s": "1.3e+13", "log10_rate_constant_per_s": {"rev-vdW-DF2": [8.3, 9.2, 9.8], "r²SCAN+rVV10": [8.8, 9.7, 10.2], "optB88-vdW": [7.2, 8.3, 9.1], "RPBE": [8.7, 9.6, 10.2], "range": [1.6, 1.4, 1.1], "range_without_RPBE": [1.6, 1.4, 1.1]}}, "from_the_gas": {"about": "Of an ideal gas that is trapped at every collision, and then either leaves or takes this step, on 15 sites a nm². It assumes a free way to where the path begins, which may be a ready hole in the layer, so the real chance may be orders of magnitude lower.", "collisions_per_site_and_s_at_10_Pa": [4600.0, 4100.0, 3800.0], "log10_chance_per_collision_if_the_way_in_is_free": {"rev-vdW-DF2": [0.0, 0.0, 0.0], "r²SCAN+rVV10": [0.0, 0.0, 0.0], "optB88-vdW": [0.0, 0.0, 0.0], "RPBE": [-6.3, -6.2, -6.1], "range": [6.3, 6.2, 6.1], "range_without_RPBE": [0.0, 0.0, 0.0]}}}, "in_rev-vdW-DF2": {"apart": {"IrCp(CO)2*": "Ir to 3 Ir; C to 1 Ir (×5)", "H*": "H to 1 Ir"}, "along_the_path": {"before": {"eV_against_the_top_on_the_structures_mesh": -0.12, "parting_C4–H5_Å": 1.15, "bonded": "Ir to 3 Ir; C to 1 Ir (×3); C to 2 Ir; H to 1 Ir"}, "top": {"eV_against_the_top_on_the_structures_mesh": 0.0, "parting_C4–H5_Å": 1.47, "bonded": "Ir to 3 Ir; C to 1 Ir (×3); C to 2 Ir; H to 1 Ir"}, "after": {"eV_against_the_top_on_the_structures_mesh": -0.3, "parting_C4–H5_Å": 2.55, "bonded": "Ir to 3 Ir; C to 1 Ir (×3); C to 2 Ir; H to 2 Ir"}}, "at_the_top": {"bonds_to_the_slab_Å": {"Ir1–Ir(s)": [2.58, 2.68, 2.83], "C2–Ir(s)": [2.16], "C4–Ir(s)": [2.07, 2.24], "H5–Ir(s)": [1.67], "C6–Ir(s)": [2.4], "C14–Ir(s)": [2.03]}, "own_bonds_Å": {"C2–C4": 1.49, "C4–C6": 1.44, "Ir1–C8": 2.13, "C6–C8": 1.46, "Ir1–C10": 2.17, "C2–C10": 1.5, "C8–C10": 1.46, "Ir1–C12": 1.85, "C12–O13": 1.16, "Ir1–C14": 2.07, "C14–O15": 1.18}, "bader_charge_e": -0.0, "bader_charges_e": {"Ir1": 0.46, "C2": -0.09, "C4": -0.19, "C6": -0.07, "C8": -0.09, "C10": -0.09, "C12": 0.96, "O13": -1.08, "C14": 0.85, "O15": -1.07}, "work_function_eV": {"the_layer_alone": 6.11, "with_it": 5.42}, "wavenumbers_cm-1": "683i 52 65 67 70 94 145 154 217 222 286 290 362 385 411 433 453 484 512 520 536 586 614 757 783 803 842 862 922 959 968 1007 1042 1154 1205 1270 1287 1335 1830 1906 2001 2978 3093 3103 3115", "to_the_nearest_spectators_Å": ["H3–O(l) 2.56", "H7–O(l) 2.86", "O15–O(l) 3.37"], "structure_Å": "Ir1 0.00 0.00 2.05; C2 3.02 0.60 2.00; H3 3.91 1.11 2.38; C4 3.17 -0.84 1.65; H5 4.53 -1.40 1.66; C6 2.24 -1.64 2.40; H7 2.30 -2.72 2.52; C8 1.53 -0.76 3.32; H9 1.17 -1.10 4.29; C10 1.87 0.62 2.97; H11 1.77 1.45 3.68; C12 -1.00 0.99 3.25; O13 -1.63 1.65 3.97; C14 -1.25 -1.65 2.04; O15 -1.69 -2.36 2.87; Ir(s) -1.16 -1.34 0.04; Ir(s) 1.60 -1.28 0.11; Ir(s) 0.24 1.25 -0.19; Ir(s) 2.92 1.14 -0.08; Ir(s) 4.37 -1.22 0.00; O(l) 5.63 2.64 1.24; O(l) 4.29 -4.33 1.25; O(l) -3.81 -4.38 1.20"}}, "doubts": ["Some of these results are doubtful; see the notes after them."], "notes_on_the_results": {"doubts": ["IrCp(CO)2* has a ring that lies on the surface, and holds its Ir by only one carbon, so it's well on the way to splitting.", "IrCp(CO)2* on the clean face has a ring that lies on the slab, and holds its Ir by only one carbon, so it's well on the way to splitting."]}, "run_times": ["a search for a fragment's layers with the learned potential PET-MAD (179 atoms): 2,130 s on 16 vCPUs (AMD EPYC).", "anneals by molecular dynamics, and relaxations with a learned potential, and not DFT (158 atoms): 141 s on one shared H100.", "relaxations with a learned potential, and not DFT (158 atoms): 1 s on one shared H100.", "rev-vdW-DF2 relaxation of a slab in our DFT code, 4 runs (158 atoms): 162 to 243 s each on 16 vCPUs (AMD EPYC).", "a run of our DFT code that needed more memory, 2 runs (158 to 173 atoms): 214 to 313 s each on 16 vCPUs (AMD EPYC).", "rev-vdW-DF2 single point on a slab in our DFT code, with a search for lower electronic states, 2 runs (158 to 173 atoms): 683 to 768 s each on 32 vCPUs (AMD EPYC, Intel Xeon).", "a search for a fragment's poses with the learned potential PET-MAD (165 atoms): 2,507 s on 16 vCPUs (AMD EPYC).", "a search for a step's saddles with the learned potential PET-MAD, 2 runs (165 to 173 atoms): 1,190 to 3,086 s each on 16 vCPUs (AMD EPYC, Intel Xeon).", "a search for a fragment's poses among spectators with the learned potential PET-MAD (173 atoms): 2,283 s on 16 vCPUs (Intel Xeon).", "rev-vdW-DF2 search for a saddle and its ends in our DFT code, with the learned potential PET-MAD choosing the steps (173 atoms): 3,097 s on 16 vCPUs (AMD EPYC).", "r²SCAN+rVV10 single point on a slab in our DFT code, with a search for lower electronic states, 2 runs (158 to 173 atoms): 935 to 1,447 s each on 16 vCPUs (AMD EPYC, Intel Xeon).", "optB88-vdW single point on a slab in our DFT code, with a search for lower electronic states, 2 runs (158 to 173 atoms): 348 to 671 s each on 16 vCPUs (Intel Xeon).", "RPBE single point on a slab in our DFT code, with a search for lower electronic states, 2 runs (158 to 173 atoms): 193 to 197 s each on 16 vCPUs (AMD EPYC, Intel Xeon).", "rev-vdW-DF2 single point on a slab in our DFT code, with a search for lower electronic states (158 atoms): 78 s on 16 vCPUs (AMD EPYC).", "rev-vdW-DF2 force constants of an adsorbate by finite differences in our DFT code, 3 runs (173 atoms): 1,952 to 3,036 s each on 16 vCPUs (Intel Xeon)."]}